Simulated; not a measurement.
{"material": "ErZn₁₂ on AlN(000-1)", "family": "contacts to nitride semiconductors", "design": {"semiconductor": "AlN", "face": "(000-1)", "contact": "ErZn12"}, "name": "ErZn₁₂ on AlN(000-1)", "semiconductor": "AlN", "semiconductor_face": "(000-1)", "contact": "ErZn12", "contact_structure": "relaxed from COD 1524775", "contact_space_group": "I4/mmm", "spin": "none, so any magnetic order is left out", "terminating_element": null, "segregated_element": null, "method": "Periodic cells of alternating semiconductor and contact, each with two interfaces and its own orientation of the contact, which takes the strain. The learned potential PET-MAD chose each cell's endings and arrangement. Our DFT code then relaxed all but the semiconductor's middle in r²SCAN (PAW, 480 eV). A barrier joins r²SCAN's Fermi level to the bulk's HSE06 band edges through the electrostatic potential in that middle, with spin–orbit coupling in the valence edge. It is the named face's, and the interface energy is the mean of that face's and the opposite one's. The interface energy is against the bulk semiconductor and the strained contact, whose strain energy is the learned potential's, at the chemical potentials given, which are in the middle of any range that is left free, and against the pure element for any added atoms. That with no reservoir has each cell at the potentials that favour it least, of those that the two crystals allow. A relaxation has settled once its forces are under 0.12 eV/Å and the next step promises under 0.03 eV, or once they are under 0.35 eV/Å and two steps have gained under 0.03 eV.", "check_against_measurements": {"summary": "This method failed its comparison with measurements on such contacts. Against published electron barriers of 13 contacts on GaN and AlN, it was 1.16 eV off (root mean square), though studies of n-type and p-type layers differ by more than that among themselves. Within one study, the difference between two contacts was 1.00 eV off, which is worse than the 0.42 eV of predicting none. AlGaN₂, BN, most compounds and interface energies are unchecked. That comparison came before the search was made to favour stoichiometric faces, and a rerun of most of its cases was still worse than predicting none. The calculated gaps of GaN and AlN are 3.15 and 5.61 eV, against a measured 3.43 (Liu et al., MRS Proceedings) and 6.02 (Physical Review B 82, 075208, 2010). So these values are this method's, and aren't known to be a real contact's.", "properties": {}}, "known_limit": "Where our DFT code holds a lanthanide's 4f shell in the core, it uses pslibrary's PAW files with an added f projector. That projector was set by agreement with VASP, so a repeat in VASP isn't wholly independent.", "notes": ["on this polar face the barrier is rough, as the potential's slope in the semiconductor's middle is followed in a straight line to the face", "the 4f electrons of Er are held in the core, as for a trivalent atom", "every interface is clean and at 0 K; the search lets the outer 3 to 4 Å of each crystal mix, which for a reactive metal can take up most or all of the contact, as that may be only 11 Å thick", "the search is short and can miss the lowest arrangement, and the barriers have no image lowering or band bending", "the k-mesh is shifted to leave out the zone's centre, so states at a band's very edge aren't sampled; a negative barrier means that the Fermi level lies in the band, and its size is rough", "VASP supplied the band edges' small steps from the k-mesh to the true extrema, and the spin–orbit shift", "the learned potential was given Y in place of Er", "in choosing the cells, any more or less N than a stoichiometric face has was priced at whichever end of the semiconductor's range of chemical potentials favours it least", "the search could add or remove outer atoms, so the element that meets the contact needn't be the one that usually ends this face"], "electron_barrier_eV": 3.01, "hole_barrier_eV": 2.6, "hse06_band_gap_eV": 5.61, "interface_energy_J_per_m2": 1.81, "interface_energy_with_no_reservoir_J_per_m2": 2.04, "values_are": "means over the cells", "cells_without_a_result": 0, "barrier_standard_error_eV": 0.23, "barrier_standard_error_is": "from these cells' scatter", "chemical_potentials_against_the_elements_eV": {"Al": -1.63, "N": -1.63, "Er": -1.35, "Zn": -0.11}, "cells": [{"contact_face": "(110)", "contact_strains_percent": [5.0, 0.8], "area_angstrom2": 66.8, "formula": "Al72Er6N72Zn56", "electron_barrier_eV": 3.24, "hole_barrier_eV": 2.37, "interface_energy_J_per_m2": 1.8, "rough_electron_barrier_at_the_opposite_face_eV": 2.27, "k_mesh": [6, 2, 1], "largest_force_eV_per_angstrom": 0.038, "relaxation_settled": true, "thickest_mixed_layer_angstrom": 0.0, "contact_atoms": 62, "contact_atoms_over_3.6_angstrom_from_the_semiconductors": 46, "structure_from_the_learned_potential": {"lattice_angstrom": [[4.659, 2.69, 0.0], [-6.212, 10.759, 0.0], [-0.412, 4.244, 37.702]], "species": ["Zn", "Zn", "Zn", "Zn", "Er", "Er", "Zn", "Zn", "Zn", "Zn", "Zn", "Zn", "Zn", "Zn", "Al", "Al", "Al", "Al", "Al", "Al", "Al", "Al", "N", "N", "N", "N", "N", "N", "N", "N", "Al", "Al", "Al", "Al", "Al", "Al", "Al", "Al", "N", "N", "N", "N", "N", "N", "N", "N", "Al", "Al", "Al", "Al", "Al", "Al", "Al", "Al", "N", "N", "N", "N", "N", "N", "N", "N", "Al", "Al", "Al", "Al", "Al", "Al", "Al", "Al", "N", "N", "N", "N", "N", "N", "N", "N", "Al", "Al", "Al", "Al", "Al", "Al", "Al", "Al", "N", "N", "N", "N", "N", "N", "N", "N", "Al", "Al", "Al", "Al", "Al", "Al", "Al", "Al", "N", "N", "N", "N", "N", "N", "N", "N", "Al", "Al", "Al", "Al", "Al", "Al", "Al", "Al", "N", "N", "N", "N", "N", "N", "N", "N", "Al", "Al", "Al", "Al", "Al", "Al", "Al", "Al", "N", "N", "N", "N", "N", "N", "N", "N", "Al", "Al", "Al", "Al", "Al", "Al", "Al", "Al", "N", "N", "N", "N", "N", "N", "N", "N", "Er", "Er", "Zn", "Zn", "Zn", "Zn", "Zn", "Zn", "Zn", "Zn", "Zn", "Zn", "Zn", "Zn", "Zn", "Zn", "Zn", "Zn", "Zn", "Zn", "Zn", "Zn", "Zn", "Zn", "Zn", "Zn", "Zn", "Zn", "Er", "Er", "Zn", "Zn", "Zn", "Zn", "Zn", "Zn", "Zn", "Zn", "Zn", "Zn", "Zn", "Zn", "Zn", "Zn", "Zn", "Zn", "Zn", "Zn"], "cartesian_positions_angstrom": [[-4.268, 10.133, -14.834], [0.443, 1.98, -14.828], [1.234, 6.171, -14.815], [-0.242, 8.732, -14.816], [-2.736, 12.758, -13.361], [-1.784, 6.134, -13.273], [-1.486, 2.751, -13.27], [-4.569, 8.085, -13.266], [-2.25, 9.471, -12.948], [0.869, 4.063, -12.947], [-4.509, 10.365, -12.404], [0.512, 1.662, -12.397], [-0.034, 8.52, -12.328], [1.162, 6.457, -12.328], [-4.658, 8.104, -10.315], [-1.52, 2.672, -10.316], [-1.576, 8.077, -10.265], [-0.002, 5.353, -10.264], [0.058, 0.032, -10.24], [-3.104, 10.769, -10.244], [1.562, 2.685, -10.243], [1.529, 8.053, -10.211], [-1.563, 6.268, -9.716], [3.115, 3.588, -9.689], [-1.546, 11.662, -9.69], [-0.017, 8.992, -9.673], [-3.11, 8.957, -9.666], [-0.009, 3.586, -9.664], [1.569, 6.246, -9.671], [1.59, 0.916, -9.579], [3.109, 3.586, -7.75], [-1.552, 11.658, -7.75], [-1.554, 6.275, -7.752], [-3.11, 8.966, -7.742], [-0.002, 3.582, -7.742], [-0.009, 8.977, -7.739], [1.559, 6.262, -7.738], [1.563, 0.902, -7.698], [1.55, 8.067, -7.201], [-1.554, 8.063, -7.191], [-0.006, 5.38, -7.19], [-4.661, 8.073, -7.178], [3.109, 5.375, -7.177], [4.656, 2.688, -7.175], [1.556, 2.704, -7.167], [-3.092, 10.753, -7.167], [-4.659, 8.072, -5.26], [-3.099, 10.757, -5.256], [1.553, 8.068, -5.27], [-1.554, 8.067, -5.266], [3.108, 5.377, -5.26], [-0.002, 5.379, -5.266], [-0.002, -0.002, -5.259], [1.555, 2.696, -5.255], [-1.551, 11.656, -4.684], [1.554, 0.896, -4.693], [-0.0, 8.964, -4.696], [-3.104, 8.962, -4.689], [1.551, 6.276, -4.696], [-1.555, 6.274, -4.695], [3.108, 3.587, -4.684], [-0.002, 3.588, -4.689], [-1.553, 11.656, -2.781], [1.553, 0.897, -2.781], [0.0, 8.966, -2.781], [-3.106, 8.966, -2.781], [1.553, 6.276, -2.781], [-1.553, 6.276, -2.781], [3.106, 3.586, -2.781], [0.0, 3.586, -2.781], [-4.659, 8.069, -2.193], [-3.106, 10.759, -2.193], [1.553, 8.069, -2.193], [-1.553, 8.069, -2.193], [3.106, 5.38, -2.193], [0.0, 5.38, -2.193], [0.0, 0.0, -2.193], [1.553, 2.69, -2.193], [-4.659, 8.069, -0.294], [-3.106, 10.759, -0.294], [1.553, 8.069, -0.294], [-1.553, 8.069, -0.294], [3.106, 5.38, -0.294], [0.0, 5.38, -0.294], [0.0, 0.0, -0.294], [1.553, 2.69, -0.294], [-1.553, 11.656, 0.294], [1.553, 0.897, 0.294], [0.0, 8.966, 0.294], [-3.106, 8.966, 0.294], [1.553, 6.276, 0.294], [-1.553, 6.276, 0.294], [3.106, 3.586, 0.294], [0.0, 3.586, 0.294], [-1.553, 11.656, 2.193], [1.553, 0.897, 2.193], [0.0, 8.966, 2.193], [-3.106, 8.966, 2.193], [1.553, 6.276, 2.193], [-1.553, 6.276, 2.193], [3.106, 3.586, 2.193], [0.0, 3.586, 2.193], [-4.659, 8.069, 2.781], [-3.106, 10.759, 2.781], [1.553, 8.069, 2.781], [-1.553, 8.069, 2.781], [3.106, 5.38, 2.781], [0.0, 5.38, 2.781], [0.0, 0.0, 2.781], [1.553, 2.69, 2.781], [-4.655, 8.065, 4.676], [-3.104, 10.757, 4.685], [1.554, 8.072, 4.684], [-1.549, 8.068, 4.684], [3.106, 5.381, 4.685], [-0.001, 5.384, 4.676], [0.001, -0.005, 4.67], [1.55, 2.692, 4.67], [-1.544, 11.651, 5.273], [1.546, 0.9, 5.262], [0.001, 8.966, 5.29], [-3.105, 8.958, 5.278], [1.547, 6.28, 5.278], [-1.552, 6.276, 5.29], [3.106, 3.578, 5.262], [0.001, 3.596, 5.273], [1.528, 0.912, 7.149], [3.106, 3.557, 7.148], [0.005, 3.608, 7.167], [1.542, 6.282, 7.172], [-1.532, 11.649, 7.167], [-3.106, 8.953, 7.172], [-1.544, 6.277, 7.192], [0.005, 8.973, 7.192], [-3.121, 10.77, 7.697], [3.108, 5.361, 7.696], [1.542, 2.699, 7.772], [-1.55, 13.434, 7.771], [-1.547, 8.071, 7.791], [-3.102, 5.383, 7.791], [0.004, 5.39, 7.819], [-4.647, 8.067, 7.818], [-3.153, 10.804, 9.537], [3.122, 5.315, 9.536], [-1.559, 8.084, 9.682], [-3.095, 5.366, 9.682], [1.507, 2.723, 9.683], [-1.546, 13.391, 9.682], [0.047, 5.4, 9.749], [-4.616, 8.098, 9.748], [1.533, 0.919, 10.23], [3.117, 3.557, 10.23], [-3.072, 9.056, 10.286], [1.649, 6.259, 10.288], [-0.074, 3.583, 10.286], [-1.592, 11.592, 10.287], [-1.56, 6.28, 10.325], [-0.0, 8.956, 10.327], [-2.162, 10.249, 12.079], [-1.52, 3.745, 12.082], [3.369, 3.176, 12.178], [1.334, 1.324, 12.179], [-1.844, 6.79, 12.266], [0.306, 8.448, 12.27], [-3.874, 7.842, 13.572], [0.2, 6.155, 13.574], [-5.398, 10.12, 13.573], [1.412, 3.694, 13.577], [-3.311, 12.257, 14.238], [-0.358, 1.741, 14.24], [-2.73, 5.444, 14.331], [-1.304, 8.344, 14.331], [-1.106, 10.962, 15.248], [2.003, 5.577, 15.248], [-3.476, 9.694, 15.246], [-0.369, 4.302, 15.25], [-3.459, 7.087, 16.121], [1.904, 2.979, 16.09], [-5.778, 10.902, 16.088], [-0.242, 6.895, 16.122], [-0.824, 2.427, 16.941], [-1.617, 9.156, 16.957], [-2.19, 4.765, 16.958], [-2.957, 11.506, 16.941], [0.44, 8.321, 18.272], [1.205, 1.574, 18.261], [0.82, 4.941, 18.264], [-4.612, 8.991, 18.261], [3.527, 2.928, 18.261], [-1.883, 6.965, 18.277], [-0.844, 2.428, 19.578], [-1.6, 9.172, 19.584], [-2.186, 4.764, 19.584], [-2.95, 11.494, 19.578], [-0.281, 6.88, 20.414], [-5.73, 10.897, 20.404], [1.937, 3.01, 20.408], [-3.508, 7.062, 20.41], [-0.367, 4.258, 21.282], [-1.114, 11.006, 21.33], [1.981, 5.614, 21.329], [-3.421, 9.67, 21.286], [-1.134, 8.486, 22.256], [-0.478, 1.656, 22.247], [-3.3, 12.243, 22.257], [-2.669, 5.471, 22.247]]}, "structure_relaxed_in_r2scan": {"lattice_angstrom": [[4.659, 2.69, 0.0], [-6.212, 10.759, 0.0], [-0.457, 4.237, 37.811]], "species": ["Zn", "Zn", "Zn", "Zn", "Er", "Er", "Zn", "Zn", "Zn", "Zn", "Zn", "Zn", "Zn", "Zn", "Al", "Al", "Al", "Al", "Al", "Al", "Al", "Al", "N", "N", "N", "N", "N", "N", "N", "N", "Al", "Al", "Al", "Al", "Al", "Al", "Al", "Al", "N", "N", "N", "N", "N", "N", "N", "N", "Al", "Al", "Al", "Al", "Al", "Al", "Al", "Al", "N", "N", "N", "N", "N", "N", "N", "N", "Al", "Al", "Al", "Al", "Al", "Al", "Al", "Al", "N", "N", "N", "N", "N", "N", "N", "N", "Al", "Al", "Al", "Al", "Al", "Al", "Al", "Al", "N", "N", "N", "N", "N", "N", "N", "N", "Al", "Al", "Al", "Al", "Al", "Al", "Al", "Al", "N", "N", "N", "N", "N", "N", "N", "N", "Al", "Al", "Al", "Al", "Al", "Al", "Al", "Al", "N", "N", "N", "N", "N", "N", "N", "N", "Al", "Al", "Al", "Al", "Al", "Al", "Al", "Al", "N", "N", "N", "N", "N", "N", "N", "N", "Al", "Al", "Al", "Al", "Al", "Al", "Al", "Al", "N", "N", "N", "N", "N", "N", "N", "N", "Er", "Er", "Zn", "Zn", "Zn", "Zn", "Zn", "Zn", "Zn", "Zn", "Zn", "Zn", "Zn", "Zn", "Zn", "Zn", "Zn", "Zn", "Zn", "Zn", "Zn", "Zn", "Zn", "Zn", "Zn", "Zn", "Zn", "Zn", "Er", "Er", "Zn", "Zn", "Zn", "Zn", "Zn", "Zn", "Zn", "Zn", "Zn", "Zn", "Zn", "Zn", "Zn", "Zn", "Zn", "Zn", "Zn", "Zn"], "cartesian_positions_angstrom": [[-4.267, 10.168, -14.878], [0.488, 1.946, -14.874], [1.258, 6.213, -14.863], [-0.189, 8.709, -14.866], [-2.648, 12.792, -13.457], [-1.799, 6.113, -13.385], [-1.46, 2.752, -13.268], [-4.558, 8.088, -13.268], [-2.222, 9.433, -13.177], [0.883, 4.084, -13.162], [-4.429, 10.384, -12.417], [0.588, 1.699, -12.416], [-0.046, 8.505, -12.367], [1.155, 6.439, -12.362], [-4.652, 8.096, -10.34], [-1.529, 2.685, -10.336], [-1.548, 8.073, -10.281], [0.008, 5.383, -10.278], [0.051, 0.031, -10.28], [-3.127, 10.772, -10.252], [1.553, 2.668, -10.254], [1.542, 8.062, -10.242], [-1.557, 6.274, -9.689], [3.108, 3.587, -9.704], [-1.552, 11.659, -9.704], [-0.002, 8.994, -9.654], [-3.097, 8.957, -9.682], [-0.003, 3.599, -9.681], [1.575, 6.262, -9.648], [1.566, 0.906, -9.565], [3.106, 3.587, -7.776], [-1.553, 11.656, -7.776], [-1.554, 6.276, -7.763], [-3.107, 8.963, -7.768], [-0.004, 3.588, -7.767], [-0.004, 8.977, -7.75], [1.56, 6.268, -7.746], [1.554, 0.898, -7.703], [1.552, 8.07, -7.18], [-1.554, 8.066, -7.179], [-0.004, 5.381, -7.178], [-4.66, 8.078, -7.175], [3.112, 5.375, -7.174], [4.647, 2.683, -7.169], [1.552, 2.706, -7.166], [-3.094, 10.751, -7.166], [-4.66, 8.073, -5.27], [-3.1, 10.755, -5.265], [1.552, 8.07, -5.27], [-1.554, 8.068, -5.271], [3.109, 5.377, -5.269], [-0.002, 5.379, -5.27], [-0.007, -0.004, -5.266], [1.553, 2.698, -5.265], [-1.552, 11.655, -4.68], [1.553, 0.897, -4.692], [-0.001, 8.967, -4.689], [-3.105, 8.963, -4.683], [1.553, 6.276, -4.689], [-1.554, 6.276, -4.686], [3.106, 3.588, -4.679], [-0.002, 3.589, -4.682], [-1.553, 11.656, -2.781], [1.553, 0.897, -2.781], [0.0, 8.966, -2.781], [-3.106, 8.966, -2.781], [1.553, 6.276, -2.781], [-1.553, 6.276, -2.781], [3.106, 3.586, -2.781], [0.0, 3.586, -2.781], [-4.659, 8.069, -2.193], [-3.106, 10.759, -2.193], [1.553, 8.069, -2.193], [-1.553, 8.069, -2.193], [3.106, 5.38, -2.193], [0.0, 5.38, -2.193], [0.0, 0.0, -2.193], [1.553, 2.69, -2.193], [-4.659, 8.069, -0.294], [-3.106, 10.759, -0.294], [1.553, 8.069, -0.294], [-1.553, 8.069, -0.294], [3.106, 5.38, -0.294], [0.0, 5.38, -0.294], [0.0, 0.0, -0.294], [1.553, 2.69, -0.294], [-1.553, 11.656, 0.294], [1.553, 0.897, 0.294], [0.0, 8.966, 0.294], [-3.106, 8.966, 0.294], [1.553, 6.276, 0.294], [-1.553, 6.276, 0.294], [3.106, 3.586, 0.294], [0.0, 3.586, 0.294], [-1.553, 11.656, 2.193], [1.553, 0.897, 2.193], [0.0, 8.966, 2.193], [-3.106, 8.966, 2.193], [1.553, 6.276, 2.193], [-1.553, 6.276, 2.193], [3.106, 3.586, 2.193], [0.0, 3.586, 2.193], [-4.659, 8.069, 2.781], [-3.106, 10.759, 2.781], [1.553, 8.069, 2.781], [-1.553, 8.069, 2.781], [3.106, 5.38, 2.781], [0.0, 5.38, 2.781], [0.0, 0.0, 2.781], [1.553, 2.69, 2.781], [-4.654, 8.065, 4.68], [-3.105, 10.759, 4.691], [1.555, 8.072, 4.69], [-1.549, 8.069, 4.69], [3.106, 5.38, 4.691], [-0.001, 5.385, 4.68], [0.001, -0.006, 4.677], [1.549, 2.693, 4.677], [-1.542, 11.651, 5.264], [1.546, 0.902, 5.255], [0.003, 8.967, 5.281], [-3.104, 8.96, 5.268], [1.549, 6.279, 5.268], [-1.55, 6.276, 5.281], [3.107, 3.576, 5.256], [0.002, 3.597, 5.264], [1.528, 0.912, 7.153], [3.108, 3.555, 7.154], [0.006, 3.609, 7.168], [1.545, 6.28, 7.173], [-1.529, 11.648, 7.168], [-3.106, 8.956, 7.172], [-1.542, 6.278, 7.194], [0.008, 8.972, 7.193], [-3.118, 10.772, 7.679], [3.112, 5.362, 7.68], [1.54, 2.701, 7.757], [-1.548, 13.43, 7.757], [-1.548, 8.074, 7.768], [-3.098, 5.379, 7.769], [0.007, 5.391, 7.802], [-4.644, 8.067, 7.801], [-3.152, 10.805, 9.53], [3.124, 5.315, 9.531], [-1.56, 8.091, 9.673], [-3.09, 5.36, 9.674], [1.501, 2.724, 9.684], [-1.547, 13.384, 9.684], [0.046, 5.402, 9.752], [-4.615, 8.096, 9.751], [1.532, 0.919, 10.2], [3.116, 3.554, 10.198], [-3.07, 9.063, 10.264], [1.656, 6.256, 10.266], [-0.081, 3.587, 10.271], [-1.591, 11.583, 10.268], [-1.561, 6.29, 10.284], [0.008, 8.95, 10.285], [-2.181, 10.246, 12.06], [-1.533, 3.738, 12.063], [3.374, 3.208, 12.154], [1.357, 1.316, 12.157], [-1.858, 6.776, 12.231], [0.283, 8.445, 12.232], [-3.88, 7.802, 13.574], [0.156, 6.18, 13.58], [-5.419, 10.139, 13.562], [1.422, 3.672, 13.574], [-3.304, 12.231, 14.208], [-0.394, 1.766, 14.21], [-2.706, 5.437, 14.305], [-1.295, 8.388, 14.307], [-1.123, 10.975, 15.249], [1.979, 5.586, 15.244], [-3.489, 9.676, 15.236], [-0.366, 4.291, 15.253], [-3.472, 7.092, 16.12], [1.904, 2.991, 16.097], [-5.79, 10.892, 16.09], [-0.244, 6.894, 16.129], [-0.854, 2.439, 16.96], [-1.642, 9.176, 16.976], [-2.19, 4.751, 16.974], [-2.974, 11.482, 16.955], [0.431, 8.33, 18.29], [1.186, 1.572, 18.276], [0.797, 4.934, 18.276], [-4.622, 8.99, 18.269], [3.514, 2.922, 18.28], [-1.889, 6.965, 18.288], [-0.852, 2.434, 19.599], [-1.631, 9.171, 19.597], [-2.19, 4.763, 19.605], [-2.971, 11.474, 19.588], [-0.273, 6.886, 20.444], [-5.754, 10.878, 20.428], [1.921, 3.015, 20.439], [-3.52, 7.072, 20.436], [-0.373, 4.265, 21.301], [-1.123, 11.0, 21.338], [1.973, 5.609, 21.34], [-3.455, 9.662, 21.302], [-1.143, 8.484, 22.313], [-0.49, 1.661, 22.299], [-3.327, 12.232, 22.312], [-2.677, 5.466, 22.307]]}}, {"contact_face": "(100)", "contact_strains_percent": [6.9, 5.0], "area_angstrom2": 50.1, "formula": "Al54Er4N54Zn35", "electron_barrier_eV": 2.77, "hole_barrier_eV": 2.84, "interface_energy_J_per_m2": 1.83, "rough_electron_barrier_at_the_opposite_face_eV": 2.25, "k_mesh": [6, 4, 1], "largest_force_eV_per_angstrom": 0.036, "relaxation_settled": true, "thickest_mixed_layer_angstrom": 0.0, "contact_atoms": 39, "contact_atoms_over_3.6_angstrom_from_the_semiconductors": 26, "structure_from_the_learned_potential": {"lattice_angstrom": [[4.659, 2.69, 0.0], [-4.659, 8.069, 0.0], [0.528, 3.02, 35.86]], "species": ["Er", "Zn", "Zn", "Zn", "Zn", "Zn", "Zn", "Zn", "Zn", "Zn", "Zn", "Zn", "Zn", "Al", "Al", "Al", "Al", "Al", "Al", "N", "N", "N", "N", "N", "N", "Al", "Al", "Al", "Al", "Al", "Al", "N", "N", "N", "N", "N", "N", "Al", "Al", "Al", "Al", "Al", "Al", "N", "N", "N", "N", "N", "N", "Al", "Al", "Al", "Al", "Al", "Al", "N", "N", "N", "N", "N", "N", "Al", "Al", "Al", "Al", "Al", "Al", "N", "N", "N", "N", "N", "N", "Al", "Al", "Al", "Al", "Al", "Al", "N", "N", "N", "N", "N", "N", "Al", "Al", "Al", "Al", "Al", "Al", "N", "N", "N", "N", "N", "N", "Al", "Al", "Al", "Al", "Al", "Al", "N", "N", "N", "N", "N", "N", "Al", "Al", "Al", "Al", "Al", "Al", "N", "N", "N", "N", "N", "N", "Er", "Zn", "Zn", "Er", "Zn", "Zn", "Zn", "Zn", "Zn", "Zn", "Zn", "Zn", "Zn", "Zn", "Zn", "Zn", "Zn", "Er", "Zn", "Zn", "Zn", "Zn", "Zn", "Zn", "Zn", "Zn"], "cartesian_positions_angstrom": [[1.583, 6.28, -15.105], [3.252, 3.458, -15.007], [-0.033, 9.122, -14.993], [0.11, 3.422, -14.973], [-1.632, 6.429, -14.959], [-0.675, 4.966, -12.92], [-0.649, 10.37, -12.85], [1.614, 3.527, -12.901], [-0.773, 7.667, -12.886], [-0.842, 2.285, -12.854], [-3.087, 6.172, -12.837], [-3.042, 8.977, -12.572], [1.577, 6.272, -12.225], [4.652, 2.684, -10.269], [-1.536, 8.068, -10.267], [1.562, 2.702, -10.272], [-0.038, 5.356, -10.236], [-3.114, 5.425, -10.224], [-1.514, 2.658, -10.225], [1.554, 6.275, -9.722], [1.556, 0.897, -9.699], [-1.554, 6.287, -9.639], [0.011, 3.579, -9.64], [3.109, 3.572, -9.644], [-0.01, 8.975, -9.641], [1.553, 0.897, -7.75], [1.554, 6.276, -7.743], [3.108, 3.578, -7.73], [-0.005, 8.971, -7.728], [-1.553, 6.283, -7.724], [0.007, 3.582, -7.725], [3.102, 5.38, -7.188], [1.552, 8.064, -7.187], [0.006, 5.382, -7.186], [-1.558, 8.074, -7.176], [1.556, 2.682, -7.176], [0.007, 0.004, -7.176], [1.553, 8.067, -5.26], [-1.555, 8.072, -5.257], [3.105, 5.379, -5.261], [0.003, 5.38, -5.26], [0.004, 0.002, -5.258], [1.555, 2.686, -5.258], [0.001, 8.965, -4.693], [1.553, 0.896, -4.685], [1.553, 6.275, -4.691], [-1.553, 6.275, -4.695], [3.106, 3.586, -4.693], [-0.0, 3.586, -4.695], [0.0, 8.966, -2.781], [1.553, 0.897, -2.781], [1.553, 6.276, -2.781], [-1.553, 6.276, -2.781], [3.106, 3.586, -2.781], [0.0, 3.586, -2.781], [1.553, 8.069, -2.193], [-1.553, 8.069, -2.193], [3.106, 5.38, -2.193], [0.0, 5.38, -2.193], [0.0, 0.0, -2.193], [1.553, 2.69, -2.193], [1.553, 8.069, -0.294], [-1.553, 8.069, -0.294], [3.106, 5.38, -0.294], [0.0, 5.38, -0.294], [0.0, 0.0, -0.294], [1.553, 2.69, -0.294], [0.0, 8.966, 0.294], [1.553, 0.897, 0.294], [1.553, 6.276, 0.294], [-1.553, 6.276, 0.294], [3.106, 3.586, 0.294], [0.0, 3.586, 0.294], [0.0, 8.966, 2.193], [1.553, 0.897, 2.193], [1.553, 6.276, 2.193], [-1.553, 6.276, 2.193], [3.106, 3.586, 2.193], [0.0, 3.586, 2.193], [1.553, 8.069, 2.781], [-1.553, 8.069, 2.781], [3.106, 5.38, 2.781], [0.0, 5.38, 2.781], [0.0, 0.0, 2.781], [1.553, 2.69, 2.781], [1.555, 8.064, 4.675], [-1.549, 8.067, 4.67], [3.104, 5.379, 4.678], [-0.0, 5.377, 4.678], [0.001, 0.004, 4.673], [1.553, 2.695, 4.68], [0.003, 8.967, 5.267], [1.56, 0.897, 5.266], [1.55, 6.271, 5.289], [-1.554, 6.274, 5.28], [3.108, 3.588, 5.286], [-0.007, 3.586, 5.284], [-3.085, 8.971, 7.143], [0.014, 8.975, 7.144], [-1.552, 6.269, 7.168], [-0.028, 3.589, 7.177], [3.112, 3.597, 7.184], [1.544, 6.258, 7.187], [1.54, 2.69, 7.743], [-4.626, 8.074, 7.756], [-1.527, 8.074, 7.763], [1.543, 8.065, 7.771], [-0.017, 5.376, 7.801], [3.093, 5.377, 7.82], [1.513, 2.723, 9.602], [-4.564, 8.121, 9.627], [-1.484, 8.042, 9.627], [1.529, 8.045, 9.641], [-0.064, 5.372, 9.709], [3.081, 5.338, 9.75], [3.125, 3.509, 10.24], [-0.026, 3.577, 10.286], [1.5, 6.269, 10.289], [-3.004, 8.983, 10.303], [-1.615, 6.289, 10.306], [0.038, 9.03, 10.377], [3.083, 1.91, 11.853], [1.268, 6.198, 12.237], [0.16, 3.725, 12.277], [-2.714, 6.644, 12.292], [0.263, 1.322, 12.942], [2.398, 4.27, 13.713], [-0.254, 7.858, 14.056], [-0.064, 5.28, 14.349], [2.18, 6.845, 14.439], [-2.513, 9.167, 14.604], [-0.191, 10.346, 14.638], [-0.221, 2.725, 15.024], [-2.273, 6.616, 15.354], [-1.002, 9.036, 16.706], [0.482, 6.806, 16.571], [0.715, 0.885, 16.659], [-1.208, 4.424, 16.644], [2.134, 3.906, 16.706], [-2.639, 6.549, 17.802], [-0.234, 2.584, 18.504], [4.398, 2.577, 18.798], [2.118, 6.576, 18.783], [-2.564, 9.278, 18.802], [-0.193, 5.282, 18.773], [-0.202, 7.947, 18.912], [2.04, 3.883, 19.743]]}, "structure_relaxed_in_r2scan": {"lattice_angstrom": [[4.659, 2.69, 0.0], [-4.659, 8.069, 0.0], [0.634, 3.139, 35.873]], "species": ["Er", "Zn", "Zn", "Zn", "Zn", "Zn", "Zn", "Zn", "Zn", "Zn", "Zn", "Zn", "Zn", "Al", "Al", "Al", "Al", "Al", "Al", "N", "N", "N", "N", "N", "N", "Al", "Al", "Al", "Al", "Al", "Al", "N", "N", "N", "N", "N", "N", "Al", "Al", "Al", "Al", "Al", "Al", "N", "N", "N", "N", "N", "N", "Al", "Al", "Al", "Al", "Al", "Al", "N", "N", "N", "N", "N", "N", "Al", "Al", "Al", "Al", "Al", "Al", "N", "N", "N", "N", "N", "N", "Al", "Al", "Al", "Al", "Al", "Al", "N", "N", "N", "N", "N", "N", "Al", "Al", "Al", "Al", "Al", "Al", "N", "N", "N", "N", "N", "N", "Al", "Al", "Al", "Al", "Al", "Al", "N", "N", "N", "N", "N", "N", "Al", "Al", "Al", "Al", "Al", "Al", "N", "N", "N", "N", "N", "N", "Er", "Zn", "Zn", "Er", "Zn", "Zn", "Zn", "Zn", "Zn", "Zn", "Zn", "Zn", "Zn", "Zn", "Zn", "Zn", "Zn", "Er", "Zn", "Zn", "Zn", "Zn", "Zn", "Zn", "Zn", "Zn"], "cartesian_positions_angstrom": [[1.504, 6.214, -15.237], [3.223, 3.525, -14.994], [-0.005, 9.079, -14.985], [0.066, 3.356, -14.995], [-1.711, 6.41, -14.984], [-0.651, 4.997, -13.013], [-0.752, 10.317, -12.851], [1.556, 3.527, -12.902], [-0.83, 7.644, -12.9], [-0.93, 2.324, -12.852], [-3.11, 6.1, -12.838], [-3.163, 8.924, -12.824], [1.556, 6.271, -12.338], [4.652, 2.682, -10.301], [-1.527, 8.068, -10.304], [1.561, 2.717, -10.304], [-0.011, 5.374, -10.256], [-3.109, 5.4, -10.261], [-1.535, 2.677, -10.262], [1.557, 6.277, -9.65], [1.56, 0.903, -9.726], [-1.551, 6.284, -9.652], [0.006, 3.586, -9.65], [3.114, 3.58, -9.653], [-0.001, 8.974, -9.649], [1.557, 0.9, -7.788], [1.556, 6.277, -7.742], [3.111, 3.584, -7.756], [0.001, 8.97, -7.754], [-1.551, 6.282, -7.752], [0.005, 3.585, -7.751], [3.109, 5.379, -7.167], [1.555, 8.072, -7.167], [0.001, 5.381, -7.167], [-1.556, 8.076, -7.176], [1.558, 2.684, -7.176], [0.011, 0.006, -7.176], [1.554, 8.072, -5.266], [-1.554, 8.073, -5.272], [3.108, 5.379, -5.266], [0.001, 5.38, -5.265], [0.005, 0.003, -5.273], [1.556, 2.687, -5.272], [-0.0, 8.968, -4.684], [1.554, 0.898, -4.68], [1.555, 6.277, -4.682], [-1.552, 6.279, -4.683], [3.108, 3.585, -4.684], [0.003, 3.586, -4.683], [0.0, 8.966, -2.781], [1.553, 0.897, -2.781], [1.553, 6.276, -2.781], [-1.553, 6.276, -2.781], [3.106, 3.586, -2.781], [0.0, 3.586, -2.781], [1.553, 8.069, -2.193], [-1.553, 8.069, -2.193], [3.106, 5.38, -2.193], [0.0, 5.38, -2.193], [0.0, 0.0, -2.193], [1.553, 2.69, -2.193], [1.553, 8.069, -0.294], [-1.553, 8.069, -0.294], [3.106, 5.38, -0.294], [0.0, 5.38, -0.294], [0.0, 0.0, -0.294], [1.553, 2.69, -0.294], [0.0, 8.966, 0.294], [1.553, 0.897, 0.294], [1.553, 6.276, 0.294], [-1.553, 6.276, 0.294], [3.106, 3.586, 0.294], [0.0, 3.586, 0.294], [0.0, 8.966, 2.193], [1.553, 0.897, 2.193], [1.553, 6.276, 2.193], [-1.553, 6.276, 2.193], [3.106, 3.586, 2.193], [0.0, 3.586, 2.193], [1.553, 8.069, 2.781], [-1.553, 8.069, 2.781], [3.106, 5.38, 2.781], [0.0, 5.38, 2.781], [0.0, 0.0, 2.781], [1.553, 2.69, 2.781], [1.554, 8.062, 4.682], [-1.551, 8.066, 4.676], [3.101, 5.377, 4.686], [-0.003, 5.377, 4.685], [-0.001, 0.003, 4.68], [1.552, 2.695, 4.688], [0.002, 8.966, 5.255], [1.56, 0.895, 5.255], [1.548, 6.27, 5.28], [-1.557, 6.274, 5.27], [3.108, 3.586, 5.278], [-0.009, 3.586, 5.274], [-3.087, 8.968, 7.147], [0.013, 8.97, 7.145], [-1.554, 6.268, 7.173], [-0.033, 3.586, 7.183], [3.11, 3.592, 7.192], [1.538, 6.255, 7.194], [1.536, 2.686, 7.721], [-4.627, 8.069, 7.734], [-1.528, 8.074, 7.743], [1.541, 8.063, 7.751], [-0.024, 5.374, 7.78], [3.087, 5.372, 7.796], [1.508, 2.72, 9.596], [-4.567, 8.117, 9.622], [-1.487, 8.046, 9.629], [1.524, 8.043, 9.639], [-0.077, 5.368, 9.714], [3.073, 5.332, 9.75], [3.122, 3.5, 10.187], [-0.032, 3.573, 10.246], [1.492, 6.264, 10.247], [-3.003, 8.982, 10.268], [-1.628, 6.291, 10.275], [0.036, 9.037, 10.352], [3.061, 1.92, 11.831], [1.276, 6.196, 12.214], [0.156, 3.717, 12.267], [-2.77, 6.662, 12.245], [0.233, 1.31, 12.911], [2.381, 4.247, 13.683], [-0.258, 7.873, 13.958], [-0.021, 5.31, 14.34], [2.228, 6.86, 14.386], [-2.528, 9.162, 14.549], [-0.225, 10.352, 14.6], [-0.177, 2.75, 15.003], [-2.309, 6.62, 15.286], [-1.027, 9.055, 16.675], [0.482, 6.802, 16.531], [0.742, 0.845, 16.638], [-1.225, 4.45, 16.625], [2.171, 4.002, 16.72], [-2.42, 6.71, 17.758], [-0.233, 2.624, 18.451], [4.394, 2.675, 18.811], [2.17, 6.608, 18.806], [-2.549, 9.342, 18.789], [-0.146, 5.327, 18.742], [-0.134, 8.037, 18.894], [1.996, 3.872, 19.72]]}}], "notes_on_the_results": {"notes": ["the search could add or remove atoms at the chemical potentials given, as if from a reservoir, and the interface energy includes what that gained; had the two crystals been their only source, with pure elements left over, the same cells would give 2.04 J/m², or less if those elements reacted in turn"]}, "run_times": ["structure search with the learned potential PET-MAD, 2 runs (147 to 206 atoms): 837 to 1,108 s each on 16 vCPUs (AMD EPYC).", "r²SCAN relaxation in our DFT code, 2 runs (147 to 206 atoms): 264 to 1,433 s each on 16 vCPUs (AMD EPYC, Intel Xeon).", "r²SCAN single point in our DFT code (206 atoms): 1,642 s on 16 vCPUs (Intel Xeon).", "r²SCAN single point in our DFT code (147 atoms): 546 s on 16 vCPUs (Intel Xeon)."]}